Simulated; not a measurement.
{"film": "amorphous InGaZnO₄ (cooled at 270 K/ps)", "defect": "one H in an oxygen vacancy", "series": "Single H atoms in oxygen vacancies in amorphous InGaZnO₄ (cooled at 270 K/ps), from site to site", "method": "Plane-wave PAW DFT in our DFT code, at the one k-point (¼, ¼, ¼) and at the film's own fixed lattice. r²SCAN found the structures, with the middle of a smooth cutoff at 330 eV in the searches and then at 540 eV. HSE06, DD-PBE0 and HISS are single points at those structures, at 510 eV. DD-PBE0 has 1/ε∞ = 0.279 of exact exchange, by the film's calculated ε∞, and HISS is a double range-separated hybrid. An even number of electrons was relaxed without spin, and then tested for a lower magnetic state in r²SCAN, but in the hybrids only at saddles with a narrow gap. \"HSE06, relaxed\" is no single point, but has each structure converged again in HSE06. At each charge DFT relaxed starting structures about the site, and for a full shell that stayed there a learned potential proposed more. The lowest form at the site was taken, which needn't be the lowest in the cell. Where hops were searched, it then settled, step by step, into any lower minimum that it reaches with its electrons kept, either over less than 0.2 eV or, if that minimum is no hop away, by a way no higher than its lowest hop. Values are for the settled form unless they say otherwise. Only forms with the H on metal were searched, and a hydroxyl beside trapped electrons may lie lower. Further electrons count as the defect's if a metal within 4.2 Å of the H has a good share of them, so their trap may be a new bond beside it. Some starts at −1 moved metals or an O by 1 to 3 Å to make room for one, and how fast such a form arises is unknown. The learned potential followed up only the first round of those starts, and only where that gave a new or lower form. A formation energy has the Fermi level at the conduction edge, counts O from ½O₂ and H from ½H₂ at rest, and has Kumagai and Oba's correction for a charge's images. A level (q/q′) is the Fermi level at which those charges tie. Levels are counted from the same method's conduction edge in the perfect cell, with its atoms at rest, so a negative one is in the gap and a positive one in the band. That edge is at Γ, from a 2×2×2 mesh. Electrons that spread over more than a quarter of the atoms are the band's, and give no value. Atoms' shares and charges, lengths and harmonic wavenumbers are r²SCAN's. A free energy adds the ideal gas and three modes for each atom that comes or goes, and no other change in the film's vibrations or edges. To see whether the glass itself had relaxed, each full shell's form was undone, with any missing O put back in the best of up to 25 holes. A form one hop away wasn't, and may include such a gain. It's the end of one of the lowest few hops, and others may end lower. In, Ga and Zn count as bonded to O within 2.65, 2.35 and 2.5 Å, and to H within 2.45, 2.2 and 2.25. A bond to O is broken or made if it passes that by 0.15 Å on both sides. Coordinates are in Å from the O, the vacant site, the H or the middle of two H.", "film's_making": "The film is modelled by 8 cubic, periodic and stoichiometric cells of 168 atoms, with no surface and no hydrogen of their own. A learned potential cooled each from a melt, at 270 K/ps from 1,900 to 700 K, at no pressure. r²SCAN relaxed the cells to zero pressure, though a cube keeps a shear stress of about 1 GPa, and aged them: it put a vacancy (neutral, and +2) or a proton at each O, or a hydride beside each metal atom, relaxed, undid that and relaxed again, and kept any form that was over 0.04 eV lower with no O–O or metal–metal bond. A wider search can still find lower ones. A sputtered or ALD film isn't made so, and its structure may differ.", "known_errors": "At 34 sites r²SCAN's search was repeated with twice the effort and another seed. Of their 60 forms, 49 kept their energy within 0.05 eV. Seven came out lower, by up to 0.4 eV (about 30% of r²SCAN's gap), and four higher, by up to 0.75. Forms in five compositions were relaxed again in cells eight times as large, in r²SCAN at the lower cutoff and with no new search. Some bare vacancies then gave their electrons to the band, and fell by 0.4 to 1.5 eV (30% of r²SCAN's gap or more), so the small cell can hold forms that a film wouldn't. They were all three neutral ones whose filled level lay within 0.3 eV of the conduction edge, three of 13 from there to 0.7, and seven of nine at +1 within 0.6, but none of 13 deeper forms. With electrons kept at the defect, 39 levels moved by 0.05 eV (root mean square; 4% of that gap), and 81 formation energies by 0.06, but 20 others, in which more than five atoms move over 0.5 Å, by 0.18 (15%). At the same structures, 16 r²SCAN levels differed in VASP by 0.04 eV, and 40 formation energies by 0.07 (root mean squares; 3 and 5% of the gap). From each method's conduction edge, 29 levels lay on average 0.57 eV higher in r²SCAN than in the RPA with G₀W₀'s edge, and 0.40 higher in HSE06 (19 and 14% of G₀W₀'s gap). DD-PBE0's and HISS's differed from the RPA's by 2 and 5% of it (root mean squares), though their gaps are 17% wider. Those tests were made before starts that rearrange the film were added at −1. With about twice the starts, that form's energy then stayed within 0.05 eV at 11 of 16 sites, fell at two, by up to 0.7 eV (about half of r²SCAN's gap), and rose at three, by up to 0.5. In cells eight times as large, 20 forms with two electrons trapped beside one H were relaxed again too. Five of the nine whose filled level lay over r²SCAN's conduction edge or within 0.3 eV of it gave them to the band, but none of 11 deeper ones. With their electrons kept, their levels moved by 0.05 eV (root mean square; 3% of r²SCAN's gap). ", "lab_check": "We found no measured thermodynamic level or formation energy of this defect in an amorphous film, so those and their trends with composition are unchecked. In crystalline ZnO, r²SCAN makes H on an O site a shallow donor, as is observed. Five of hydrogen's harmonic wavenumbers in crystalline ZnO and In₂O₃ were 5.3% from measured ones in r²SCAN (root mean square, with the stretches' anharmonicity taken out), which just misses our bar of 5%. This defect's two were 8% low and 5% high. HSE06's gap of amorphous InGaZnO₄ is 21% under measured ones, and DD-PBE0's and HISS's are 8 to 9% over.", "cell": {"atoms": "In24 Ga24 Zn24 O96", "side_Å": 12.91, "film's_density_g/cm³": 5.75}, "site": "cell 6, site 80 (In2Zn), an O that was chosen at random, apart from its cell's others", "that_O_in_the_perfect_film": {"its_metals_(and_how_many_O_each_has)": "Zn at 1.93 Å (4 O), In at 2.06 Å (5 O), In at 2.13 Å (6 O)", "Bader_charge_e": -1.26, "electron's_potential_energy_over_the_mean_at_O_eV": 0.93, "atoms_within_3.5_Å_xyz": "O 0.00 0.00 0.00; Zn -1.18 -1.28 0.82; In -0.21 2.04 0.23; In -0.73 -0.29 -1.98; O -1.58 1.69 -1.50; O 1.31 1.81 1.76; O -2.46 -1.11 -0.90; O 0.62 -1.17 2.76; O 0.83 0.89 -2.84; Ga 0.65 0.64 2.99; O -0.66 -3.12 0.40; Ga 2.03 1.81 -1.84; O 3.14 0.97 -0.57; O -0.01 -2.20 -2.56; O 1.26 3.13 -0.87"}, "cell's_gap_eV": {"r²SCAN": 1.33, "HSE06": 2.44, "DD-PBE0": 3.42, "HISS": 3.37, "HSE06, relaxed": 2.51}, "calculated_static_permittivity_in_the_correction": 12.3, "charges": [{"charge": "+1", "starting_structures": "24", "hydrogen_is": "H on metal", "hydrogen": [{"nearest_O_Å": 2.616, "its_metals": "Zn at 1.72 Å (3 O), In at 1.95 Å (4 O)", "Bader_charge_e": -0.46}], "from_the_chosen_site_Å": 0.44, "film's_change": {"furthest_move": "In by 0.22 Å"}, "atoms_within_3.5_Å_xyz": "H 0.00 0.00 0.00; Zn -0.91 -1.36 0.52; In 0.08 1.95 -0.04; In -0.52 -0.41 -2.46; O -1.18 1.52 -1.77; O 1.61 1.55 1.38; O -2.09 -1.16 -1.19; O 0.90 -1.26 2.46; Ga 0.95 0.54 2.75; O -0.29 -3.14 0.09; O -2.26 -1.33 1.88; O 1.18 0.69 -3.04; O -0.72 1.30 3.12", "H's_wavenumbers_cm⁻¹": [1422, 839, 576], "formation_energy_eV": {"r²SCAN": 2.52, "HSE06": 2.54, "DD-PBE0": 2.97, "HISS": 3.1, "HSE06, relaxed": 2.58}, "of_which_the_images'_correction_in_r²SCAN_eV": 0.13, "to_add_for_a_free_energy_eV": {"for its H, against 0.05 bar of H₂": {"100 °C": 0.29, "250 °C": 0.41}, "note": "Those two gases can't be in equilibrium together. In H₂, water sets a far lower potential for O, which wasn't calculated."}}, {"charge": "0", "starting_structures": "6, of which 2 gave electrons to the conduction band", "hydrogen_is": "H on metal", "hydrogen": [{"nearest_O_Å": 2.645, "its_metals": "Zn at 1.75 Å (3 O), In at 1.88 Å (4 O)", "Bader_charge_e": -0.45}], "trapped_electrons": {"of_the_highest_filled_level": "In with 4 O has 33% (and gains 0.46 e)"}, "from_the_chosen_site_Å": 0.63, "film's_change": {"furthest_move": "Zn by 1.16 Å", "move_over_0.5_Å": "2 Zn, 2 In and 2 O", "bonds_broken": "2 In–O and 2 Zn–O", "bonds_made": "2 In–O and 2 Zn–O"}, "trapped_electrons'_Kohn–Sham_level_eV": {"r²SCAN": -0.01, "HSE06": -0.43, "DD-PBE0": -1.25, "HISS": -0.84, "HSE06, relaxed": -0.61}, "formation_energy_eV": {"r²SCAN": 4.12, "HSE06": 4.08, "DD-PBE0": 4.16, "HISS": 4.52, "HSE06, relaxed": 4.08}}, {"charge": "−1", "starting_structures": "72, of which 49 gave electrons to the conduction band, 2 trapped their charge elsewhere in the film and 1 went to another place or bonding", "hydrogen_is": "H on metal", "hydrogen": [{"nearest_O_Å": 2.618, "its_metals": "In at 1.88 Å (4 O), In at 2.07 Å (3 O)", "Bader_charge_e": -0.47}], "trapped_electrons": {"of_the_highest_filled_level": "In with 3 O has 26% (and gains 0.85 e), In with 5 O has 13% (and gains 0.35 e)", "closest_of_those_metals": "In–In at 2.84 Å, against 4.74 in the perfect film"}, "from_the_chosen_site_Å": 0.24, "film's_change": {"furthest_move": "In by 2.70 Å", "move_over_0.5_Å": "1 In, 2 Zn, 4 O and 2 Ga", "bonds_broken": "4 In–O, 1 Ga–O and 3 Zn–O", "bonds_made": "2 In–O and 2 Zn–O"}, "atoms_within_3.5_Å_xyz": "H 0.00 0.00 0.00; In -0.06 1.87 0.08; In 1.05 -1.74 0.39; O -1.36 1.50 -1.66; In -0.64 -0.41 -2.54; O 1.42 1.60 1.61; O -2.26 -1.26 -1.37; O 0.76 -1.19 2.60; O 0.52 -2.07 -2.10; Ga 0.76 0.60 3.00; O -0.48 -3.13 0.27; O 0.98 0.88 -2.93; Zn -3.15 0.46 -1.36; Ga 2.22 1.81 -1.97; O 3.28 0.95 -0.69; O 1.37 3.05 -0.97", "H's_wavenumbers_cm⁻¹": [1354, 849, 501], "trapped_electrons'_Kohn–Sham_level_eV": {"r²SCAN": -0.63, "HSE06": -1.27, "DD-PBE0": -2.15, "HISS": -1.84, "HSE06, relaxed": -1.34}, "formation_energy_eV": {"r²SCAN": 4.06, "HSE06": 3.64, "DD-PBE0": 3.26, "HISS": 3.57, "HSE06, relaxed": 3.59}, "of_which_the_images'_correction_in_r²SCAN_eV": 0.04, "to_add_for_a_free_energy_eV": {"note": "Those two gases can't be in equilibrium together. In H₂, water sets a far lower potential for O, which wasn't calculated."}}], "level_(+1/−1)_from_the_conduction_edge_eV": {"r²SCAN": 0.77, "HSE06": 0.55, "DD-PBE0": 0.15, "HISS": 0.23, "HSE06, relaxed": 0.5}, "stable_charge_at_the_conduction_edge,_before_any_hop": {"r²SCAN": "+1", "HSE06": "+1", "DD-PBE0": "+1", "HISS": "+1", "HSE06, relaxed": "+1"}, "those_methods_agree_on_it": true, "formation_energy_of_this_site's_vacancy_with_no_H,_before_any_settling_elsewhere,_by_charge_eV": {"+2": {"r²SCAN": 2.77, "HSE06": 3.02, "DD-PBE0": 3.89, "HISS": 4.01, "HSE06, relaxed": 3.11}, "0": {"r²SCAN": 3.42, "HSE06": 3.22, "DD-PBE0": 3.29, "HISS": 3.64, "HSE06, relaxed": 3.22}}, "energy_of_filling_it_from_H₂,_for_each_H,_with_electrons_at_the_conduction_edge_eV": {"from charge 0 to +1": {"r²SCAN": -0.91, "HSE06": -0.68, "DD-PBE0": -0.32, "HISS": -0.54, "HSE06, relaxed": -0.64}, "from charge +2 to +1": {"r²SCAN": -0.25, "HSE06": -0.48, "DD-PBE0": -0.92, "HISS": -0.91, "HSE06, relaxed": -0.52}}, "repeats": [{"method": "Exact exchange with RPA correlation in our DFT code, on r²SCAN's orbitals, with a screening cutoff of 200 eV and at the same k-point and structures. The program warns of so coarse a mesh, but in one InGaZnO₄ cell a 2×2×2 one moved a level and two barriers by under 0.01 eV (about 1% of a barrier). The gap and the edge are G₀W₀'s, on r²SCAN, with a 2×2×2 mesh and a screening cutoff of 100 eV, and the images' correction is r²SCAN's.", "cell's_gap_eV": 2.87, "level_(+1/−1)_from_the_conduction_edge_eV": 0.2}], "notes": ["At charge 0, in r²SCAN and HSE06, the highest filled level lies over the conduction edge or within 0.6 eV of it, so in a larger cell the band may take its electrons.", "At charge −1, the film doesn't go back once the defect is undone, but in r²SCAN stays 0.65 eV over where it began."], "note_on_the_runs": "A run of rough relaxations has up to four, with the time of all and the steps of the longest.", "run_times": ["rough r²SCAN relaxations of a search, in our DFT code, 13 runs (168 atoms): 38 to 365 s each on 8 vCPUs (AMD EPYC).", "relaxations with a learned potential, and not DFT, 2 runs (168 atoms): 7 to 8 s each on one shared H100.", "rough r²SCAN relaxations of a search, in our DFT code, 29 runs (168 atoms): 169 to 2,257 s each on 4 vCPUs (AMD EPYC, Intel Xeon).", "r²SCAN relaxation and single point, in our DFT code, 5 runs (168 atoms): 151 to 323 s each on 8 vCPUs (AMD EPYC, Intel Xeon).", "single points in HSE06, DD-PBE0, HISS, with the search for lower states, in our DFT code, 2 runs (168 atoms): 40 to 51 s each on one H200.", "HSE06 relaxation and single point, in our DFT code, 2 runs (168 atoms): 20 to 21 s each on one H200.", "r²SCAN force constants by finite differences, in our DFT code, 3 runs (168 atoms): 170 to 265 s each on 8 vCPUs (AMD EPYC, Intel Xeon).", "single points in HSE06, DD-PBE0, HISS, with the search for lower states, in our DFT code, 2 runs (168 atoms): 42 to 80 s each on one H100.", "HSE06 relaxation and single point, in our DFT code, 2 runs (168 atoms): 29 to 42 s each on one H100.", "the molecule O₂ in each method, in our DFT code (2 atoms): 69 s on one H200.", "the molecule H₂ in each method, in our DFT code (2 atoms): 52 s on one H200.", "single point with r²SCAN, then GW, in our DFT code (168 atoms): 40 s on one H100.", "single point with r²SCAN, then the RPA, in our DFT code (168 atoms): 90 s on one H200.", "single point with r²SCAN, then the RPA, in our DFT code (168 atoms): 98 s on one H100.", "single points in r²SCAN, HSE06, DD-PBE0, HISS, with the search for lower states, in our DFT code (168 atoms): 133 s on one H200.", "single points in HSE06, with the search for lower states, in our DFT code (168 atoms): 43 s on one H200."]}